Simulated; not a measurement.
{"formula": "CsHgF3", "space_group": "Pm-3m", "property": "surface energy and band edges", "of": {"face": "(1 0 0)", "terminations": ["CsF, with HgF2 at 2.29 Å beneath it as cut", "HgF2, with CsF at 2.29 Å beneath it as cut"]}, "method": {"name": "r²SCAN on a slab, with HSE06 for the band edges that are marked so", "program": "dft", "known_error": "In our tests on ten faces, ionisation energies were on average 0.4 eV off in HSE06 and 0.8 in r²SCAN, and up to 1.1 and 1.7 too low (MgO), and seven faces' affinities 0.3 and 0.4 eV off on average, and up to 0.9 and 1.2; the surface energy is untested."}, "notes": ["The cut breaks 19.0 Cs–F (3.24 Å) and 4.8 Hg–F (2.29 Å) bonds per nm², for the two new faces together.", "The slab's two sides differ, so its energy and stress are their means, and any pair of numbers is in the order of the terminations.", "The slab is bare and stoichiometric. A learned potential (PET-OMat) chose its cut and starting positions, from which r²SCAN relaxed it, with its middle held. A reconstruction may have been missed.", "The remaining notes are on the crystal's structure and ground state.", "The gap of a halide in r²SCAN is typically 25 to 35% too narrow, by our tests.", "With spin–orbit coupling a gap in r²SCAN is usually too narrow, so it needn't be nearer the real one than the gap without."], "values": {"mean_surface_energy_J_per_m2": 0.29, "ionisation_energy_eV": [5.24, 6.13], "electron_affinity_eV": [4.01, 4.9], "ionisation_energy_hse06_eV": [6.11, 6.88], "electron_affinity_hse06_eV": [3.68, 4.45], "mean_tensile_surface_stress_averaged_over_directions_N_per_m": 0.0, "outer_atoms_move_out_from_slab_middle_A": [{"Cs": -0.23, "F": -0.05}, {"Hg": 0.07, "F": 0.06}]}, "structure": {"cell": {"a": 4.586}, "sites": [["Cs", "1a", 0, 0, 0], ["Hg", "1b", 0.5, 0.5, 0.5], ["F", "3c", 0, 0.5, 0.5]], "relaxed_in": "r²SCAN", "starting_structure": "a measured one from the Crystallography Open Database", "slab": {"atoms": 50, "thickness_A": 22.9, "surface_cell": {"a": 6.49, "b": 6.49, "gamma": 90.0}}}, "ground_state": {"method": "r²SCAN", "program": "dft", "energy_above_hull_meV_per_atom": 0, "magnetic_order": "none"}, "notes_on_the_results": {"notes": ["Relaxing doubles the face's cell.", "The values leave out spin–orbit coupling, which takes the crystal's gap from 1.23 to 1.11 eV, and can move both band edges.", "Another cut of this face gives 0.39 J/m²."]}, "run_times": {"this_property": ["The learned potential PET-OMat, first guess at the structure, which DFT may not use (5 atoms): 10 s on 4 vCPUs (AMD EPYC).", "The learned potential PET-OMat, screening and relaxations of candidate slabs, 3 runs (at most 128 atoms): from 41 s (1 face) to 3.2 min (7 faces) on 16 vCPUs (Intel Xeon), summing to 5.0 min.", "r²SCAN single point, 8 runs (cell with vacuum): from 18 s (50 atoms, 16 k-points) to 52 s (90 atoms, 6 k-points) on 16 vCPUs (AMD EPYC), summing to 3.8 min.", "r²SCAN single point, 9 runs: from 5 s (5 atoms, 160 k-points) to 75 s (30 atoms, 15 k-points, cell with vacuum) on 4 vCPUs, summing to 4.3 min.", "r²SCAN relaxation in a fixed cell, 8 runs (cell with vacuum): from 16 s (25 atoms, 12 k-points, 5 steps) to 80 s (90 atoms, 4 k-points, 6 steps) on 16 vCPUs (AMD EPYC), summing to 4.4 min.", "r²SCAN single point with band energies, 4 runs (cell with vacuum): from 44 s (50 atoms, 15 k-points, bands at 18 k-points) to 2.4 min (90 atoms, 6 k-points, bands at 12 k-points) on 16 vCPUs (AMD EPYC), summing to 4.9 min.", "r²SCAN single point with band energies, 2 runs (5 atoms, bands at 1 k-point): 4 s (5×5×5 k-mesh) and 5 s (256 k-points) on 4 vCPUs (AMD EPYC).", "HSE06 single point (5 atoms, 256 k-points): 8 s on 16 vCPUs (AMD EPYC).", "HSE06 single point, 4 runs (cell with vacuum): from 23 s (30 atoms, 4 k-points) to 2.6 min (60 atoms, 4 k-points) on 16 vCPUs (AMD EPYC), summing to 4.3 min.", "Together these used 6.3 vCPU-hours.", "These runs were for 4 cuts of its faces together."]}}